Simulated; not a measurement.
{"formula": "Y3Mg3PtCuGa", "space_group": "P-6", "property": "electric field gradients and quadrupole couplings", "method": {"name": "r²SCAN", "program": "dft", "known_error": "These runs use's own PAW data, which differ from the ground state's."}, "notes": ["The gradients are for atoms at rest. Vzz is the tensor's principal value of largest size. A coupling is the size of eQVzz/h, for the isotope's tabulated quadrupole moment Q (Stone, IAEA, INDC(NDS)-0833, 2021).", "Spin–orbit coupling is left out, which can move the gradients at and beside Pt. In our tests it moved some heavy elements' by next to nothing, and Bi's in Bi₂Se₃ by over half.", "We haven't compared a gradient at Pt with measurement, so the known error doesn't cover it."], "caution": "Some of these results are doubtful; see the notes after them.", "values": {"sites": {"Y": {"Vzz_1e21_V_per_m2": 4.82, "asymmetry": 0.06}, "Mg": {"Vzz_1e21_V_per_m2": -0.18, "asymmetry": 0.94, "isotope": "25Mg", "quadrupole_coupling_size_MHz": 0.855, "highest_NQR_line_MHz": 0.229}, "Pt": {"Vzz_1e21_V_per_m2": 27.7, "asymmetry": 0.0, "Vzz_axis": "along c"}, "Cu": {"Vzz_1e21_V_per_m2": 1.72, "asymmetry": 0.0, "isotope": "63Cu", "quadrupole_coupling_size_MHz": 9.15, "highest_NQR_line_MHz": 4.58}, "Ga": {"Vzz_1e21_V_per_m2": 3.03, "asymmetry": 0.0, "isotope": "69Ga", "quadrupole_coupling_size_MHz": 12.5, "highest_NQR_line_MHz": 6.27}}}, "structure": {"cell": {"a": 7.561, "c": 3.957}, "sites": [["Y", "3j", 0.319, 0.0729, 0], ["Mg", "3k", 0.0898, 0.6634, 0.5], ["Pt", "1b", 0, 0, 0.5], ["Cu", "1c", "1/3", "2/3", 0], ["Ga", "1f", "2/3", "1/3", 0.5]], "relaxed_in": "r²SCAN", "starting_structure": "a calculated one from the Open Quantum Materials Database"}, "ground_state": {"method": "r²SCAN", "program": "dft", "energy_above_hull_meV_per_atom": 15, "magnetic_order": "none"}, "notes_on_the_results": {"notes": ["By Löwdin's projections in the DFT code, Pt's d orbitals hold 9.09 electrons, and dxy + dx²−y² − (dxz + dyz)/2 − dz² is +0.04, with z along the axis of Vzz. These counts move charge from anions to cations, so they compare only between sites with like neighbours, and to about 0.03 electron. A positive imbalance makes Vzz more positive, but uneven p orbitals, which aren't counted, often outweigh it.", "The gradient at Pt is what is left of large parts that cancel.", "At Y, Mg, Cu and Ga, a coarser mesh of k-points may change the gradient by up to a quarter, or by 0.04 × 10²¹ V/m² where it is small.", "Where the asymmetry is near 1, Vzz's sign and axis say little."]}, "run_times": {"this_property": ["r²SCAN single point with electric field gradients (9 atoms, 2,541 k-points): 99 s on 4 vCPUs (Intel Xeon).", "r²SCAN single point with electric field gradients on a coarser k-mesh as a check (9 atoms, 1,200 k-points): 76 s on 4 vCPUs (Intel Xeon).", "r²SCAN single point (9 atoms, 637 k-points): 24 s on 4 vCPUs (AMD EPYC).", "Together these used 13 vCPU-minutes."]}}